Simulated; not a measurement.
{"property": "binding energies and charge levels of a defect pair", "host": "In₀.₅Ga₀.₅As, with In and Ga in alternate (001) planes (the real alloy is mostly random)", "formula": "InGaAs2", "space_group": "P-4m2", "defect": "a vacancy of As next to a vacancy of Ga", "symbol": "v_As–v_Ga", "method": "The defects' values and the gaps are calculated by DFT, and not measured. The main ones are the hybrid HSE06's, with r²SCAN's beside them where those were obtained. The program is the DFT code, a plane-wave PAW code, at 420 eV, with one mean-value k-point in each supercell. In every functional the cell is held at r²SCAN's lattice, and the host's sites and the distances between them are r²SCAN's. At each charge r²SCAN relaxed many starts in the small cell (sites, bonds made or broken, spins and random moves), and the best of those in the main cell. HSE06 then relaxed the best few at the charges that might be stable, with further starts where a carrier might settle on one atom. In the main cell the lowest states' energies add r²SCAN's change from that k-point to a 2×2×2 mesh. Charged cells have Kumagai and Oba's correction (Phys. Rev. B 89, 195205), by our own code, with the static permittivity. Band edges are the perfect crystal's in the same functional, a hybrid's from a coarse mesh plus r²SCAN's change to a fine one, and they aren't shifted to the measured gap. As a check of the size, r²SCAN's lowest structures were relaxed again in the large cell. There is no spin–orbit coupling, dispersion term or vibrational energy. Each run's spin is collinear and fixed. Open shells with no net spin were tried only on dangling bonds in a covalent crystal, or where some moments had turned over by themselves. Holes on separate anions were mostly tried only with parallel spins, so their net spin is undecided.", "known_error": "Against 60 measured levels of pairs, most of them in Si and none a deep one in an oxide, this method's HSE06 missed by 0.09 eV on average and by at most 0.42, so close levels or spins may be in the wrong order, and 14 of the 60 came out metastable or at or beyond a band's edge. Against 18 measured binding energies HSE06 missed by 0.21 eV on average and by at most 0.74, nearly always binding too strongly. Other functionals' values weren't checked against measurements. Levels in wide-gap oxides and nitrides are probably less sure, since they move with the share of exact exchange. The large cell moved about 95% of r²SCAN's levels and bindings by 0.09 eV or less, though it tends to move a layered host's further. Searching 61 defects again, with three times the random moves, found a lower state in HSE06 for 5 of them, by 0.2 to 0.5 eV, and at 7 of 183 stable charges.", "definitions": "The two parts are nearest neighbours of their kinds of site, and an interstitial lies beside its partner or on an atom beside it. A binding energy is the separate parts' energy less the pair's, so it's positive where they attract. At a fixed charge the parts share it in the cheapest way that their counted states allow, which may leave a hole (h⁺) or an electron (e⁻) to the crystal. At a given Fermi level each has its own stable charge, and electrons come and go at that level. A neutral defect is the lowest of its neutral state and its charged ones with their carriers given to the crystal, at the band's edge or self-trapped. Each charge has the lowest sites, shape and spin that were found for it, so a level may join states on unlike sites. Levels are thermodynamic. Stable charges, structures and unlabelled values are HSE06's. A level at or just beyond an edge is of a localised state, and may lie inside the real gap, above all where HSE06's is too narrow. Another functional's values are for the same charges, from its own valence band, and may lie outside its own gap. They're left out where no such state was obtained in it, or its lowest isn't counted. A state isn't counted if a carrier has over 30% of its weight spread on the far half of the atoms, so shallow, hydrogen-like levels are missing, and such a donor or acceptor shows as charged across the gap. Nor is one in which the host breaks down at an extreme charge, by joining its anions with more holes than the parts bring or by further atoms leaving their sites, though most that have a milder charge's shape do count, as do most pairs with v_O at +2. Such states weren't searched in full. A state's energy is its cell's less the perfect cell's, with its electrons exchanged at the valence band's top and no reservoir for its atoms. Its nearest atoms are in Å from its middle. An atom's moment is the spin in its share of the cell, which can be a neighbour's dangling bond's. A small v is a vacancy.", "notes_with_values_in_HSE06_unless_they_name_another_method": ["Some of these results are doubtful; see the notes after them."], "band_gap_eV": {"HSE06": 0.63, "r2SCAN": 0.29}, "binding_energies": {"at_fixed_charge": [{"reaction": "v_As(+1) + v_Ga(-1) → v_As–v_Ga(0)", "binding_eV": {"HSE06": 1.81, "r2SCAN": 1.45, "r2SCAN_in_the_large_cell": 1.43}}, {"reaction": "v_As(+1) + v_Ga(-3) → v_As–v_Ga(-2)", "binding_eV": {"HSE06": 1.79, "r2SCAN": 1.73, "r2SCAN_in_the_large_cell": 1.72}}], "by_fermi_level_in_HSE06": [{"fermi_level": "the valence band's top", "reaction": "v_As(+1) + v_Ga(-1) → v_As–v_Ga(0)", "doubt": "Undecided, since in HSE06 it would move by -0.6 eV with the rearranged states that aren't counted.", "binding_eV": {"HSE06": 1.81}}, {"fermi_level": "mid-gap", "reaction": "v_As(+1) + v_Ga(-1) → v_As–v_Ga(0)", "binding_eV": {"HSE06": 1.81}}, {"fermi_level": "the conduction band's bottom", "reaction": "v_As(+1) + v_Ga(-3) → v_As–v_Ga(-2)", "binding_eV": {"HSE06": 1.79}}], "between_neutral_defects_in_HSE06": {"binding_eV": {"HSE06": 2.44}, "with_their_carriers_in_the_crystal": ["v_As(+1)", "v_Ga(-1)"]}}, "stable_charges_in_HSE06": [0, -2], "charge_transition_levels": [{"transition": "(0/-2)", "above_valence_band_eV": {"HSE06": 0.45, "r2SCAN": 0.19, "r2SCAN_in_the_large_cell": 0.17}, "below_conduction_band_in_HSE06_eV": 0.18}], "levels_of_metastable_charges_between": [{"transition": "(0/-1)", "above_valence_band_eV": {"HSE06": 0.54, "r2SCAN": 0.17, "r2SCAN_in_the_large_cell": 0.14}, "below_conduction_band_in_HSE06_eV": 0.09}, {"transition": "(-1/-2)", "above_valence_band_eV": {"HSE06": 0.36, "r2SCAN": 0.21, "r2SCAN_in_the_large_cell": 0.19}, "below_conduction_band_in_HSE06_eV": 0.26}], "levels_at_or_just_beyond_an_edge_in_HSE06": [{"transition": "(+1/0)", "above_valence_band_eV": {"HSE06": -0.01, "r2SCAN": -0.07}, "below_conduction_band_in_HSE06_eV": 0.63}], "parts_alone": {"v_As": {"stable_charges_in_HSE06": [1], "charge_transition_levels": []}, "v_Ga": {"stable_charges_in_HSE06": [-1, -2, -3], "charge_transition_levels": [{"transition": "(-1/-2)", "above_valence_band_eV": {"HSE06": 0.33, "r2SCAN": 0.25, "r2SCAN_in_the_large_cell": 0.21}, "below_conduction_band_in_HSE06_eV": 0.3}, {"transition": "(-2/-3)", "above_valence_band_eV": {"HSE06": 0.55, "r2SCAN": 0.41, "r2SCAN_in_the_large_cell": 0.41}, "below_conduction_band_in_HSE06_eV": 0.08}]}}, "states": [{"method": "HSE06, with r²SCAN's change to the finer mesh in its energy", "charge": 1, "stable_for_fermi_levels_eV": null, "net_spin_μB": 1, "structure": "A 4-fold site of Ga is empty. A 4-fold site of As is empty. The two empty sites are 2.48 Å apart. Its largest moments, in μB, are 0.50 on As.", "energy_eV": {"HSE06": 8645.216}, "of_which_Kumagai_Oba_correction_eV": -0.03}, {"method": "HSE06, with r²SCAN's change to the finer mesh in its energy", "charge": 0, "stable_for_fermi_levels_eV": [0.0, 0.45], "net_spin_μB": 0, "structure": "A 4-fold site of Ga is empty. A 4-fold site of As is empty. The two empty sites are 2.48 Å apart.", "energy_eV": {"HSE06": 8645.21}, "of_which_Kumagai_Oba_correction_eV": 0, "nearest_atoms": ["As 1.03 1.86 1.84", "As 1.02 -1.87 1.85", "As 2.93 0.01 -0.48", "Ga -3.61 0.00 1.04", "In -0.98 -2.49 -2.56", "In -0.98 2.49 -2.56"], "next_state_found": {"method": "HSE06", "higher_by_eV": {"HSE06": 0.54}, "net_spin_μB": 0, "structure": "A 4-fold site of Ga is empty. A 4-fold site of As is empty. The two empty sites are 2.48 Å apart. Of the host's other atoms, these have drawn together: In–In from 4.15 to 3.02 Å."}}, {"method": "HSE06, with r²SCAN's change to the finer mesh in its energy", "charge": -1, "stable_for_fermi_levels_eV": null, "net_spin_μB": 1, "structure": "A 4-fold site of Ga is empty. A 4-fold site of As is empty. The two empty sites are 2.48 Å apart. Of the host's other atoms, these have drawn together: In–In from 4.15 to 3.04 Å. Its largest moments, in μB, are 0.61 on As.", "energy_eV": {"HSE06": 8645.75}, "of_which_Kumagai_Oba_correction_eV": 0.188}, {"method": "HSE06, with r²SCAN's change to the finer mesh in its energy", "charge": -2, "stable_for_fermi_levels_eV": [0.45, 0.63], "net_spin_μB": 0, "structure": "A 4-fold site of Ga is empty. A 4-fold site of As is empty. The two empty sites are 2.48 Å apart. Of the host's other atoms, these have drawn together: In–In from 4.15 to 3.04 Å.", "energy_eV": {"HSE06": 8646.113}, "of_which_Kumagai_Oba_correction_eV": 0.528, "nearest_atoms": ["In -1.52 1.00 2.15", "In 1.52 1.00 2.15", "As -1.86 -1.03 -1.86", "As 1.86 -1.03 -1.86", "As 0.00 -2.96 0.51", "Ga 0.00 3.55 -0.97"]}], "search": {"charges_tried": [-4, -3, -2, -1, 0, 1, 2], "r2SCAN_relaxations_in_the_small_cell": 297, "r2SCAN_relaxations_in_the_main_cell": 63, "HSE06_relaxations": 9}, "host_crystal": {"lattice": "relaxed in r²SCAN", "primitive_cell_Å": ["4.1527 0.0000 0.0000", "0.0000 4.1527 0.0000", "0.0000 0.0000 5.9236"], "atoms_Å": ["In 0.0000 0.0000 0.0000", "Ga 2.0764 2.0764 2.9618", "As 0.0000 2.0764 1.5987", "As 2.0764 0.0000 4.3249"], "static_permittivity_in_r2SCAN_xx_yy_zz": [13.7, 13.7, 13.3], "supercells": {"small": {"atoms": 64, "nearest_image_Å": 11.7}, "main": {"atoms": 216, "nearest_image_Å": 17.6, "matrix": [[3, -3, 0], [3, 3, 0], [0, 0, 3]], "k_point": [0.23, -0.23, -0.25]}, "large": {"atoms": 408, "nearest_image_Å": 24.2}}}, "notes_on_the_results": {"notes_with_values_in_HSE06_unless_they_name_another_method": ["v_Ga(-1) has another spin within 0.1 eV, so its spin is undecided.", "In r²SCAN, at some Fermi levels, the atoms of v_Ga are lower as another defect of charge +1, which isn't counted. There: One As lies on a 4-fold site of Ga, with 3 As at 2.48 to 2.51 Å. A 4-fold site of As is empty, 2.41 Å from the As. Of the host's other atoms, these have drawn together: In–In from 4.15 to 3.02 Å.", "v_Ga(+3) has a state in which atoms of the host have joined or left their sites to take the further holes, which isn't counted. It would lie under the less positive charges for a Fermi level below 0.16 eV."]}, "run_times": ["search of many r²SCAN relaxations, four at a time, in the small cell, 12 runs (62 to 63 atoms): 1,251 to 3,716 s each on 16 vCPUs (AMD EPYC).", "r²SCAN relaxation, in the main cell, 66 runs: 7 to 23 s each on one H100.", "HSE06 band edges, in the primitive cell (4 atoms): 13 s on 32 vCPUs (AMD EPYC).", "r²SCAN band edges, in the primitive cell, 2 runs (4 atoms): 5 to 14 s each on 32 vCPUs (AMD EPYC).", "HSE06 relaxation, in the main cell, 10 runs: 20 to 172 s each on one H100.", "r²SCAN single point, in the main cell on 2×2×2 k-points, 20 runs: 12 to 22 s each on one H100.", "r²SCAN single point, in the main cell, 5 runs: 5 to 9 s each on one H100.", "r²SCAN relaxation, in the large cell, 5 runs: 15 to 59 s each on one H100."]}